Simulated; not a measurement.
{"title": "GaCl(g) + NH₂* → NH(GaHCl)*, at a surface In atom on otherwise H-covered InN(0001)", "sort": "insertion in a surface bond", "process": "epitaxy on InN from the vapour, or its doping, pretreatment or contamination", "equation": "GaCl(g) + NH₂* → NH(GaHCl)*", "surface": "H-covered InN(0001): the face that ends in In. Three top atoms in four bear H, except at the reacting site. The site is two neighbouring top atoms (In and In), of which the first bears NH₂ and the second H. The step takes place at the first of those two atoms. In the equation, * marks a group on the surface.", "molecules": ["gallium monochloride"], "series": [{"series": "insertion in a surface bond, as the crystal changes (reaction: GaCl(g) + NH₂* → NH(GaHCl)*; face: (0001); cover of the other sites: H; other atom's group: H)", "what_changes": "the crystal", "here": "InN, at a surface In atom, with one top atom in four uncovered"}, {"series": "insertion in a surface bond, as the reaction changes (crystal: InN; face: (0001); cover of the other sites: H; other atom's group: H; at a surface In atom, with one top atom in four uncovered)", "what_changes": "the reaction", "here": "GaCl(g) + NH₂* → NH(GaHCl)*"}], "method": {"slab": "The slab has 8 atomic layers, and was built at the bulk's r²SCAN+rVV10 lattice constants. Its lowest two layers are held, as is the underside's ending of H on three dangling bonds in four and BF₃ on the fourth. The top's reconstruction and cover were chosen, and weren't tested against others. For this record DFT relaxed all but the 45 held atoms of the slab's 128 (In₄₈B₃N₄₉H₁₉F₉), in a periodic cell of 12.25 by 12.25 Å at 120° (1.30 nm²) that is 27.5 Å high.", "dft": "Plane-wave PAW DFT in our DFT code, with a cutoff of 570 eV (around which the plane waves fade out), a 2×2 mesh of k-points shifted from Γ by 0.5 and 0.5 of a step, Gaussian smearing of 0.02 eV and a dipole correction. Each gas is one molecule in a box, at the same cutoff. Structures were converged on r²SCAN+rVV10's own forces, to 0.03 eV/Å unless a doubt says otherwise, by our optimiser, in which a learned potential only chooses the next point. Each energy is then a single point with a search for lower electronic states, magnetic ones included. The values in HSE06-D3(BJ), rev-vdW-DF2 and RPBE are such single points on r²SCAN+rVV10's structures, and not those methods' own minima or saddles. RPBE has no dispersion term, so can put a state that dispersion binds, as it does a large adsorbed molecule, far too high.", "search": "Paths were searched with the potential PET-MAD (PET-MAD-S 1.6, learned from r²SCAN without spin), with D3(BJ) added. From 2 choices of reacting atoms it relaxed 112 poses with the bonds half made, tried to climb from 22 of them to saddles, and drove the bonds from 10 other starts, and found 4 paths, repeats included. 2 of the lowest paths were then tried in DFT. The record gives one that runs downhill from the gas if there is one, and otherwise the lowest, preferring those without side reactions. Each saddle has a negative curvature in DFT, and was followed down on both sides. A lower path, or another reaction altogether, may exist. Any barrier between the gas and the path's start wasn't searched for in DFT.", "zero_point_terms": "They are harmonic, from the vibrations of 7 atoms at and around the reacting bonds, with all the others held. Each is for r²SCAN+rVV10's own states, and needn't suit a method whose value is between others.", "warnings": "The optimiser's points go through the program's interface for dynamics, which can warn of a trajectory's energy whenever the search jumps to an unrelated structure. A real change of electronic state at a given structure shows against its single point, and is then listed as a doubt."}, "known_errors": ["This sort of step hasn't been checked against measurements. Where 17 of our saddles' energies from the gas were set against experiments, mostly for small molecules on silicon and metals, r²SCAN+rVV10 was off by 0.38 eV on average (70% of their mean size), and too low in 16. On the same structures the error was 0.30 eV (55%) in rev-vdW-DF2, 0.28 eV (51%) in RPBE.", "In 94 random steps of this kind, a second search with two to four times the tries found a path more than 0.1 eV lower, or one with no barrier, in 6, where barriers averaged 1.0 eV. Six slower ones hadn't ended, and neither search can find a mechanism that wasn't among its routes.", "On our structures, mostly of non-metals, VASP's single points repeated 133 of r²SCAN+rVV10's barriers to 0.008 eV on average (1% of their mean size), and 159 reaction energies to 0.012 eV (1%). A finer k-mesh moved such values by under 0.01 eV on average (under 1%), and by 0.17 eV at most.", "Energies are electronic ones, extrapolated to no smearing, with no zero-point, thermal or entropy terms and no spin–orbit coupling. They hold for this slab and coverage, and the slab's size wasn't varied for this case."], "doubts": ["Some of these results are doubtful; see the notes after them."], "reacting_bonds": {"site_and_mechanism": "the Ga atom enters the N–H bond", "bonds_to_form": ["Ga129–N126", "Ga129–H127"], "bonds_to_break": ["N126–H127"]}, "outcome": "One saddle was found on the path.", "values": [{"quantity": "barrier, with further reactions", "definition": "The energy of the saddle less that of the path's start. It isn't that of the equation as written, since other bonds have changed too (in the path's start, In1–Cl130 and H119–Ga129 formed, and Ga129–Cl130 parted).", "eV": {"r²SCAN+rVV10": 2.75, "HSE06-D3(BJ)": 3.03, "rev-vdW-DF2": 2.78, "RPBE": 2.82}, "agreement": "The slab's 3 methods with dispersion span 0.28 eV, or 10% of r²SCAN+rVV10's value.", "zero_point_term_to_add_eV": {"r²SCAN+rVV10": -0.18}}, {"quantity": "saddle's energy from the gas", "definition": "The energy of the saddle less that of the reactants apart. It's negative where the saddle lies below the gas's level.", "eV": {"r²SCAN+rVV10": 0.9, "HSE06-D3(BJ)": 1.05, "rev-vdW-DF2": 1.19, "RPBE": 1.81}, "agreement": "The slab's 3 methods with dispersion agree on the sign, and span 0.29 eV, or 32% of r²SCAN+rVV10's value. RPBE, without dispersion, has the same sign as r²SCAN+rVV10.", "zero_point_term_to_add_eV": {"r²SCAN+rVV10": -0.16}}, {"quantity": "reverse barrier", "definition": "The energy of the saddle less that of the path's end.", "eV": {"r²SCAN+rVV10": 2.15, "HSE06-D3(BJ)": 2.28, "rev-vdW-DF2": 1.89, "RPBE": 1.93}, "agreement": "The slab's 3 methods with dispersion span 0.39 eV, or 18% of r²SCAN+rVV10's value.", "zero_point_term_to_add_eV": {"r²SCAN+rVV10": -0.06}}, {"quantity": "reaction energy", "definition": "The energy of the path's end less that of the reactants apart. It's negative where the step releases energy. The product is the minimum in which this path ends, and may not be the lowest.", "eV": {"r²SCAN+rVV10": -1.25, "HSE06-D3(BJ)": -1.23, "rev-vdW-DF2": -0.7, "RPBE": -0.13}, "agreement": "The slab's 3 methods with dispersion agree on the sign, and span 0.55 eV, or 44% of r²SCAN+rVV10's value. RPBE, without dispersion, has the same sign as r²SCAN+rVV10.", "zero_point_term_to_add_eV": {"r²SCAN+rVV10": -0.1}}], "rate_constants": {"about": "log₁₀ of rates in s⁻¹ over one saddle at one site, by harmonic transition-state theory. Each takes its method's energies, and r²SCAN+rVV10's quantum vibrations of the atoms that the zero-point terms cover, with those under 50 cm⁻¹ raised to that. The spread is that of the methods with dispersion. It isn't the whole error, since tunnelling, other paths, anharmonic motion and the other atoms' entropy are left out. None is given where a barrier is too low for the theory, or from a molecule that the method binds by under 3kT. They haven't been checked against measurements, and aren't rates of growth or etching.", "tables": [{"of": "From the gas over the saddle. It's for a free site and an ideal gas at 1 Torr, and holds while adsorbed molecules mostly desorb again. None is given where they would mostly fill the site.", "rates": [{"celsius": 550, "log10_per_second": {"r²SCAN+rVV10": null, "HSE06-D3(BJ)": null, "rev-vdW-DF2": -4.5, "RPBE": -8.2}}, {"celsius": 700, "log10_per_second": {"r²SCAN+rVV10": -1.8, "HSE06-D3(BJ)": -2.6, "rev-vdW-DF2": -3.3, "RPBE": -6.5}, "spread_in_decades": 1.5}]}, {"of": "Backwards from the path's end over the saddle.", "rates": [{"celsius": 400, "log10_per_second": {"r²SCAN+rVV10": -2.6, "HSE06-D3(BJ)": -3.6, "rev-vdW-DF2": -0.7, "RPBE": -1.0}, "spread_in_decades": 2.9}, {"celsius": 550, "log10_per_second": {"r²SCAN+rVV10": 0.3, "HSE06-D3(BJ)": -0.6, "rev-vdW-DF2": 1.8, "RPBE": 1.6}, "spread_in_decades": 2.4}, {"celsius": 700, "log10_per_second": {"r²SCAN+rVV10": 2.3, "HSE06-D3(BJ)": 1.6, "rev-vdW-DF2": 3.6, "RPBE": 3.4}, "spread_in_decades": 2.0}]}]}, "states": {"about": "All of these are r²SCAN+rVV10's, unless a key names another method. An atom's number is its place in the cell, and a bonded neighbour is any atom within about 1.3 times the sum of the covalent radii, which at a saddle can be a mere contact. Energies count from the surface before the step, with any arriving gas far away. An imaginary wavenumber is from DFT's curvature along a direction that the optimiser's model gave, so its size is a lower limit. Stiff vibrations are the harmonic ones above 1300 cm⁻¹, of the atoms around the reacting bonds alone. A slab's gap and edges are those of the whole thin slab at its k-points, surface states and underside included, so they aren't the material's own. Those points omit Γ, so they can overstate even the slab's gap, and serve only to compare states. Where a molecule has no bound empty level, its LUMO is a state of its box. The dipole is the whole cell's, and is positive where its positive end is on top.", "in_order": [{"state": "the surface before the step", "is": "a minimum", "lengths_Å": {"N126–H127": 1.02}, "stiff_vibrations_per_cm": [1537, 3422, 3519], "bonded_neighbours_Å": {"N126": "H128 1.02, H127 1.02, In6 2.28, In1 2.28", "H127": "N126 1.02"}, "bader_charges_e": {"N126": -1.27, "H127": 0.38}, "gap_eV": {"r²SCAN+rVV10": 1.36, "HSE06-D3(BJ)": 1.98}, "band_edges_from_the_vacuum_eV": {"r²SCAN+rVV10": {"highest_filled": -6.23, "lowest_empty": -4.87}, "HSE06-D3(BJ)": {"highest_filled": -6.67, "lowest_empty": -4.68}}, "dipole_e_Å": 1.06}, {"state": "the arriving gas", "is": "a molecule of GaCl", "bonded_neighbours_Å": {"Ga129": "Cl130 2.20"}, "bader_charges_e": {"Ga129": 0.65}, "homo_lumo_gap_eV": {"r²SCAN+rVV10": 4.64, "HSE06-D3(BJ)": 5.15}}, {"state": "the path's start", "is": "a minimum", "energy_eV": -1.86, "lengths_Å": {"Ga129–N126": 2.16, "Ga129–H127": 2.61, "N126–H127": 1.02}, "stiff_vibrations_per_cm": [1539, 3419, 3505], "bonded_neighbours_Å": {"N126": "H127 1.02, H128 1.02, Ga129 2.16, In6 2.17", "H127": "N126 1.02", "Ga129": "H119 1.99, N126 2.16, Cl130 2.67"}, "bader_charges_e": {"N126": -1.27, "H127": 0.36, "Ga129": 0.67, "sum over the atoms from the gas": 0.01}, "gap_eV": {"r²SCAN+rVV10": 0.86, "HSE06-D3(BJ)": 1.29}, "dipole_e_Å": 0.91, "other_bonds_since_the_reactants": "In1–Cl130 and H119–Ga129 formed, and In1–N126 and Ga129–Cl130 parted"}, {"state": "the saddle", "is": "a saddle", "energy_eV": 0.9, "lengths_Å": {"Ga129–N126": 1.94, "Ga129–H127": 1.62, "N126–H127": 1.65}, "angles_deg": {"H127–N126–Ga129": 53, "N126–H127–Ga129": 73}, "imaginary_wavenumber_per_cm": 1305, "stiff_vibrations_per_cm": [1687, 3451], "bonded_neighbours_Å": {"N126": "H128 1.02, Ga129 1.94, In6 2.10", "H127": "Ga129 1.62", "Ga129": "H127 1.62, H119 1.75, N126 1.94, Cl130 2.42"}, "bader_charges_e": {"N126": -1.29, "H127": -0.01, "Ga129": 1.0, "sum over the atoms from the gas": 0.37}, "gap_eV": {"r²SCAN+rVV10": 0.42, "HSE06-D3(BJ)": 0.81}, "dipole_e_Å": 0.83, "other_bonds_since_the_reactants": "In1–Cl130 and H119–Ga129 formed, and In1–N126 parted"}, {"state": "the path's end", "is": "a minimum", "energy_eV": -1.25, "lengths_Å": {"Ga129–N126": 1.81, "Ga129–H127": 1.53, "N126–H127": 3.07}, "stiff_vibrations_per_cm": [2054, 3528], "bonded_neighbours_Å": {"N126": "H128 1.01, Ga129 1.81, In6 2.06", "H127": "Ga129 1.53", "Ga129": "H127 1.53, H119 1.73, N126 1.81, Cl130 2.43"}, "bader_charges_e": {"N126": -1.44, "H127": -0.31, "Ga129": 1.4, "sum over the atoms from the gas": 0.77}, "gap_eV": {"r²SCAN+rVV10": 1.11, "HSE06-D3(BJ)": 1.84}, "dipole_e_Å": 0.87, "other_bonds_since_the_reactants": "In1–Cl130 and H119–Ga129 formed, and In1–N126 parted"}]}, "structures": {"about": "Positions in Å of the reacting groups and the atoms that hold them, with the vacuum along +z. The slab is periodic in its plane, so two bonded atoms may be printed a cell apart. The minima and saddles are r²SCAN+rVV10's.", "the path's start": "In1 4.08 -0.01 17.16; In6 4.08 3.51 17.23; H119 6.93 1.94 19.09; N126 4.24 3.44 19.40; H127 4.36 4.39 19.75; H128 3.32 3.15 19.75; Ga129 5.61 2.24 20.55; Cl130 4.21 0.17 19.61", "the saddle": "In1 4.09 -0.01 17.15; In6 4.06 3.55 17.28; H119 6.86 1.77 19.10; N126 4.34 3.28 19.34; H127 5.24 3.47 20.72; H128 3.46 3.29 19.85; Ga129 5.50 1.97 20.18; Cl130 4.40 -0.12 19.66", "the path's end": "In1 4.08 -0.01 17.13; In6 4.06 3.53 17.29; H119 6.83 1.86 19.05; N126 4.46 3.42 19.31; H127 5.98 1.92 21.51; H128 3.74 3.80 19.93; Ga129 5.47 2.13 20.09; Cl130 4.40 0.00 19.62"}, "notes_on_the_results": {"doubts": ["As relaxed, the surface differs from the surface as it was built and described: it has gained 1 In–N bond.", "By the path's start, In1–Cl130 and H119–Ga129 formed, and Ga129–Cl130 parted too. The equation doesn't show that, and the energies include it."]}, "run_times": ["relaxations with the learned potential PET-MAD and D3(BJ) (128 atoms): 89 s on 8 vCPUs (Intel Xeon).", "search for the step's paths with the learned potential PET-MAD and D3(BJ) (130 atoms): 5,229 s on 16 vCPUs (AMD EPYC).", "r²SCAN+rVV10 relaxation in our DFT code, with the learned potential PET-MAD choosing the steps, 2 runs (128 to 130 atoms): 119 to 609 s each on 16 vCPUs (Intel Xeon, Intel Xeon 6975P-C).", "r²SCAN+rVV10 single point in our DFT code, with a search for lower electronic states, 5 runs (128 to 130 atoms): 228 to 590 s each on 16 vCPUs (AMD EPYC, Intel Xeon).", "r²SCAN+rVV10 relaxation of a molecule in our DFT code, with the learned potential PET-MAD choosing the steps (2 atoms): 22 s on 8 vCPUs (AMD EPYC).", "r²SCAN+rVV10 single point of a molecule in our DFT code, with a search for lower electronic states (2 atoms): 35 s on 8 vCPUs (AMD EPYC).", "r²SCAN+rVV10 search for saddles and their ends in our DFT code, with the learned potential PET-MAD choosing the steps (130 atoms): 2,045 s on 16 vCPUs (AMD EPYC).", "rev-vdW-DF2 single point of a molecule in our DFT code, with a search for lower electronic states (2 atoms): 21 s on 8 vCPUs (AMD EPYC).", "RPBE single point of a molecule in our DFT code, with a search for lower electronic states (2 atoms): 11 s on 8 vCPUs (AMD EPYC).", "HSE06-D3(BJ) single point of a molecule in our DFT code, with a search for lower electronic states (2 atoms): 19 s on 8 vCPUs (AMD EPYC).", "rev-vdW-DF2 single point in our DFT code, with a search for lower electronic states (128 atoms): 276 s on 16 vCPUs (Intel Xeon).", "RPBE single point in our DFT code, with a search for lower electronic states (128 atoms): 93 s on 16 vCPUs (AMD EPYC).", "HSE06-D3(BJ) single point in our DFT code, with a search for lower electronic states (128 atoms): 32 s on one H100.", "rev-vdW-DF2 single points on 3 structures in our DFT code, with a search for lower electronic states (130 atoms): 497 s on 16 vCPUs (AMD EPYC).", "RPBE single points on 3 structures in our DFT code, with a search for lower electronic states (130 atoms): 622 s on 16 vCPUs (AMD EPYC).", "HSE06-D3(BJ) single points on 3 structures in our DFT code, with a search for lower electronic states (130 atoms): 100 s on one H100.", "r²SCAN+rVV10 force constants by finite differences in our DFT code, 4 runs (128 to 130 atoms): 779 to 2,131 s each on 16 vCPUs (AMD EPYC, Intel Xeon Platinum 8488C).", "r²SCAN+rVV10 force constants by finite differences in our DFT code (2 atoms): 49 s on 8 vCPUs (Intel Xeon)."]}